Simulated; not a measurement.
{"material": "amorphous Sc₀.₇Ga₀.₃O₁.₅ on 4H-SiC", "family": "amorphous insulators on GaN and silicon carbide", "design": {"channel": "4H-SiC", "host": "Sc", "guest": "Ga", "share": 0.3, "nitrogen": 0}, "what": "one periodic stack of amorphous Sc₀.₇Ga₀.₃O₁.₅ and 4H-SiC(0001), with two interfaces", "formula": "Ga12Sc28C120H24O72Si120", "method": "Quenched from the melt with the learned potential PET-MAD, and partly relaxed in r²SCAN with the channel's inner planes held. The barriers use this stack's line-up, HSE06 edges for the channel, and dielectric-dependent PBE0 edges for the vibrating glass. The channel is two mirrored halves, whose backs are capped with hydrogen and face each other across a gap.", "check_against_measurements": {"summary": "Barriers for holes were compared with 18 photoemission values from three groups, mostly of simple oxides on GaN. A change of insulator within one group's values was 0.63 eV off, against 1.03 eV for predicting no change, but among the metal oxides alone it was hardly better than predicting no change. Barriers for electrons failed the same check (1.6 eV off, no better than no change), and oxynitrides, the interface's own dipole and the other properties are unchecked.", "properties": {"barrier for holes": {"bar": "missed, with an error in a change of 0.63 eV, where 0.5 was allowed and predicting no change gives 1.03", "least_change_taken_as_resolved": "0.65 eV"}}, "failed": {"barrier for electrons": "an error in a change of 1.63 eV, against a bar of 0.50 and 1.60 for predicting no change"}}, "known_limit": "Against 12 measured cases on GaN and SiC, ten of this method's conduction edges were within about 0.8 eV, as often high as low. MgO's was about 3 eV too low, and that of an oxide of Al and Ti 1.5 eV too high. So a change in the barrier for electrons between insulators was no better than predicting none.", "caveats": ["By our own rule, a cell is partly crystallised if its cations' strongest Bragg peak is over half a perfect crystal's. Glassy ones have 0.15 to 0.4 of it, and some lie between.", "The hybrid's gaps of these glasses can miss those of real films by about 2 eV either way. Silica's is 9.9 eV against a measured 8.9 (Afanas'ev and Stesmans, 2000), and MgO's barriers on GaN are 2.3 eV for holes and 0.1 for electrons, against a measured 1.2 and 2.8 (Supardan and colleagues, 2019)."], "quench_ps": 13.8, "partly_crystallised": false, "strongest_bragg_peak_of_the_cations": 0.286, "barriers_ev": {"electrons": 0.29, "holes": 2.282}, "r2scan_gap_at_one_k_point_ev": 2.673, "largest_force_left_ev_angstrom": 0.061, "structure_from_learned_potential": {"lattice_angstrom": [[9.228, 5.328, 0.0], [-9.228, 5.328, 0.0], [0.0, 0.0, 43.254]], "sites_fractional": [["Si", 0.0022, 0.5047, 0.6335], ["Si", 0.1677, 0.8372, 0.6336], ["Si", 0.0012, 0.0028, 0.6325], ["Si", 0.1649, 0.3354, 0.6345], ["Si", 0.3355, 0.6725, 0.6341], ["Si", 0.3358, 0.1742, 0.6342], ["Si", 0.5017, 0.5026, 0.6342], ["Si", 0.6639, 0.8383, 0.6334], ["Si", 0.5009, 0.0068, 0.6332], ["Si", 0.6687, 0.3377, 0.6336], ["Si", 0.835, 0.6695, 0.6333], ["Si", 0.834, 0.1725, 0.6334], ["C", 0.1681, 0.6702, 0.6193], ["C", 0.3334, 0.0052, 0.6195], ["C", 0.1685, 0.1709, 0.6192], ["C", 0.3346, 0.5035, 0.6203], ["C", 0.4995, 0.8388, 0.6189], ["C", 0.5022, 0.3377, 0.6191], ["C", 0.6674, 0.6711, 0.6196], ["C", 0.8328, 0.0037, 0.6194], ["C", 0.667, 0.1707, 0.6188], ["C", 0.835, 0.5031, 0.6191], ["C", 0.0009, 0.8349, 0.6187], ["C", 0.0004, 0.3377, 0.6189], ["Si", 0.1668, 0.667, 0.5755], ["Si", 0.3332, 0.001, 0.5756], ["Si", 0.1673, 0.1676, 0.5756], ["Si", 0.3334, 0.5005, 0.576], ["Si", 0.4997, 0.8342, 0.5753], ["Si", 0.5002, 0.334, 0.5755], ["Si", 0.6666, 0.6673, 0.5756], ["Si", 0.833, 0.0006, 0.5755], ["Si", 0.6667, 0.1674, 0.5753], ["Si", 0.8336, 0.5003, 0.5754], ["Si", 0.0002, 0.8332, 0.5753], ["Si", 0.0001, 0.3341, 0.5755], ["C", 0.1667, 0.5, 0.5609], ["C", 0.3333, 0.8333, 0.5609], ["C", 0.1667, 1.0, 0.5609], ["C", 0.3333, 0.3333, 0.5609], ["C", 0.5, 0.6667, 0.5609], ["C", 0.5, 0.1667, 0.5609], ["C", 0.6667, 0.5, 0.5609], ["C", 0.8333, 0.8333, 0.5609], ["C", 0.6667, 1.0, 0.5609], ["C", 0.8333, 0.3333, 0.5609], ["C", 0.0, 0.6667, 0.5609], ["C", 0.0, 0.1667, 0.5609], ["Si", 0.1667, 0.5, 0.5171], ["Si", 0.3333, 0.8333, 0.5171], ["Si", 0.1667, 1.0, 0.5171], ["Si", 0.3333, 0.3333, 0.5171], ["Si", 0.5, 0.6667, 0.5171], ["Si", 0.5, 0.1667, 0.5171], ["Si", 0.6667, 0.5, 0.5171], ["Si", 0.8333, 0.8333, 0.5171], ["Si", 0.6667, 1.0, 0.5171], ["Si", 0.8333, 0.3333, 0.5171], ["Si", 0.0, 0.6667, 0.5171], ["Si", 0.0, 0.1667, 0.5171], ["C", 0.1667, 0.6667, 0.5026], ["C", 0.3333, 0.0, 0.5026], ["C", 0.1667, 0.1667, 0.5026], ["C", 0.3333, 0.5, 0.5026], ["C", 0.5, 0.8333, 0.5026], ["C", 0.5, 0.3333, 0.5026], ["C", 0.6667, 0.6667, 0.5026], ["C", 0.8333, 0.0, 0.5026], ["C", 0.6667, 0.1667, 0.5026], ["C", 0.8333, 0.5, 0.5026], ["C", 0.0, 0.8333, 0.5026], ["C", 0.0, 0.3333, 0.5026], ["Si", 0.1667, 0.6667, 0.4589], ["Si", 0.3333, 0.0, 0.4589], ["Si", 0.1667, 0.1667, 0.4589], ["Si", 0.3333, 0.5, 0.4589], ["Si", 0.5, 0.8333, 0.4589], ["Si", 0.5, 0.3333, 0.4589], ["Si", 0.6667, 0.6667, 0.4589], ["Si", 0.8333, 0.0, 0.4589], ["Si", 0.6667, 0.1667, 0.4589], ["Si", 0.8333, 0.5, 0.4589], ["Si", 0.0, 0.8333, 0.4589], ["Si", 0.0, 0.3333, 0.4589], ["C", 1.0, 0.5, 0.4445], ["C", 0.1667, 0.8333, 0.4445], ["C", 0.0, 0.0, 0.4445], ["C", 0.1667, 0.3333, 0.4445], ["C", 0.3333, 0.6667, 0.4445], ["C", 0.3333, 0.1667, 0.4445], ["C", 0.5, 0.5, 0.4445], ["C", 0.6667, 0.8333, 0.4445], ["C", 0.5, 1.0, 0.4445], ["C", 0.6667, 0.3333, 0.4445], ["C", 0.8333, 0.6667, 0.4445], ["C", 0.8333, 0.1667, 0.4445], ["Si", 1.0, 0.5, 0.4007], ["Si", 0.1667, 0.8333, 0.4007], ["Si", 0.0, 0.0, 0.4007], ["Si", 0.1667, 0.3333, 0.4007], ["Si", 0.3333, 0.6667, 0.4007], ["Si", 0.3333, 0.1667, 0.4007], ["Si", 0.5, 0.5, 0.4007], ["Si", 0.6667, 0.8333, 0.4007], ["Si", 0.5, 1.0, 0.4007], ["Si", 0.6667, 0.3333, 0.4007], ["Si", 0.8333, 0.6667, 0.4007], ["Si", 0.8333, 0.1667, 0.4007], ["C", 0.1667, 0.6667, 0.3861], ["C", 0.3333, 0.0, 0.3861], ["C", 0.1667, 0.1667, 0.3861], ["C", 0.3333, 0.5, 0.3861], ["C", 0.5, 0.8333, 0.3861], ["C", 0.5, 0.3333, 0.3861], ["C", 0.6667, 0.6667, 0.3861], ["C", 0.8333, 0.0, 0.3861], ["C", 0.6667, 0.1667, 0.3861], ["C", 0.8333, 0.5, 0.3861], ["C", 0.0, 0.8333, 0.3861], ["C", 0.0, 0.3333, 0.3861], ["H", 0.1667, 0.6667, 0.3614], ["H", 0.3333, 0.0, 0.3614], ["H", 0.1667, 0.1667, 0.3614], ["H", 0.3333, 0.5, 0.3614], ["H", 0.5, 0.8333, 0.3614], ["H", 0.5, 0.3333, 0.3614], ["H", 0.6667, 0.6667, 0.3614], ["H", 0.8333, 0.0, 0.3614], ["H", 0.6667, 0.1667, 0.3614], ["H", 0.8333, 0.5, 0.3614], ["H", 0.0, 0.8333, 0.3614], ["H", 0.0, 0.3333, 0.3614], ["Si", 0.9988, 0.4978, 0.9992], ["Si", 0.1638, 0.8308, 0.0001], ["Si", 0.9969, 0.9976, 0.9983], ["Si", 0.1646, 0.3328, 0.9999], ["Si", 0.3327, 0.6687, 0.9997], ["Si", 0.3336, 0.1648, 0.9988], ["Si", 0.4961, 0.498, 0.0011], ["Si", 0.6648, 0.8353, 0.9998], ["Si", 0.4995, 0.0005, 0.9996], ["Si", 0.6643, 0.3354, 0.9975], ["Si", 0.8333, 0.6641, 0.0006], ["Si", 0.8321, 0.1667, 0.999], ["C", 0.1645, 0.665, 0.0143], ["C", 0.3317, 0.9983, 0.014], ["C", 0.1654, 0.1653, 0.0131], ["C", 0.3302, 0.4998, 0.0147], ["C", 0.4991, 0.8343, 0.0145], ["C", 0.498, 0.3318, 0.0143], ["C", 0.6657, 0.6669, 0.0138], ["C", 0.8329, 0.0005, 0.0141], ["C", 0.6659, 0.1684, 0.0133], ["C", 0.8324, 0.4978, 0.0141], ["C", 0.9987, 0.8333, 0.0144], ["C", 0.9986, 0.3321, 0.014], ["Si", 0.1661, 0.6663, 0.058], ["Si", 0.3332, 0.9998, 0.0579], ["Si", 0.1664, 0.1664, 0.0576], ["Si", 0.3324, 0.4998, 0.0583], ["Si", 0.4999, 0.8337, 0.0581], ["Si", 0.4997, 0.3327, 0.0579], ["Si", 0.6666, 0.6669, 0.058], ["Si", 0.8334, 0.0003, 0.0578], ["Si", 0.6666, 0.1673, 0.0575], ["Si", 0.8331, 0.4992, 0.0579], ["Si", 0.9999, 0.8336, 0.0581], ["Si", 0.9997, 0.3331, 0.058], ["C", 0.1667, 0.5, 0.0726], ["C", 0.3333, 0.8333, 0.0726], ["C", 0.1667, 1.0, 0.0726], ["C", 0.3333, 0.3333, 0.0726], ["C", 0.5, 0.6667, 0.0726], ["C", 0.5, 0.1667, 0.0726], ["C", 0.6667, 0.5, 0.0726], ["C", 0.8333, 0.8333, 0.0726], ["C", 0.6667, 1.0, 0.0726], ["C", 0.8333, 0.3333, 0.0726], ["C", 0.0, 0.6667, 0.0726], ["C", 0.0, 0.1667, 0.0726], ["Si", 0.1667, 0.5, 0.1164], ["Si", 0.3333, 0.8333, 0.1164], ["Si", 0.1667, 1.0, 0.1164], ["Si", 0.3333, 0.3333, 0.1164], ["Si", 0.5, 0.6667, 0.1164], ["Si", 0.5, 0.1667, 0.1164], ["Si", 0.6667, 0.5, 0.1164], ["Si", 0.8333, 0.8333, 0.1164], ["Si", 0.6667, 1.0, 0.1164], ["Si", 0.8333, 0.3333, 0.1164], ["Si", 0.0, 0.6667, 0.1164], ["Si", 0.0, 0.1667, 0.1164], ["C", 0.1667, 0.6667, 0.131], ["C", 0.3333, 0.0, 0.131], ["C", 0.1667, 0.1667, 0.131], ["C", 0.3333, 0.5, 0.131], ["C", 0.5, 0.8333, 0.131], ["C", 0.5, 0.3333, 0.131], ["C", 0.6667, 0.6667, 0.131], ["C", 0.8333, 0.0, 0.131], ["C", 0.6667, 0.1667, 0.131], ["C", 0.8333, 0.5, 0.131], ["C", 0.0, 0.8333, 0.131], ["C", 0.0, 0.3333, 0.131], ["Si", 0.1667, 0.6667, 0.1746], ["Si", 0.3333, 0.0, 0.1746], ["Si", 0.1667, 0.1667, 0.1746], ["Si", 0.3333, 0.5, 0.1746], ["Si", 0.5, 0.8333, 0.1746], ["Si", 0.5, 0.3333, 0.1746], ["Si", 0.6667, 0.6667, 0.1746], ["Si", 0.8333, 0.0, 0.1746], ["Si", 0.6667, 0.1667, 0.1746], ["Si", 0.8333, 0.5, 0.1746], ["Si", 0.0, 0.8333, 0.1746], ["Si", 0.0, 0.3333, 0.1746], ["C", 1.0, 0.5, 0.1891], ["C", 0.1667, 0.8333, 0.1891], ["C", 0.0, 0.0, 0.1891], ["C", 0.1667, 0.3333, 0.1891], ["C", 0.3333, 0.6667, 0.1891], ["C", 0.3333, 0.1667, 0.1891], ["C", 0.5, 0.5, 0.1891], ["C", 0.6667, 0.8333, 0.1891], ["C", 0.5, 1.0, 0.1891], ["C", 0.6667, 0.3333, 0.1891], ["C", 0.8333, 0.6667, 0.1891], ["C", 0.8333, 0.1667, 0.1891], ["Si", 1.0, 0.5, 0.2328], ["Si", 0.1667, 0.8333, 0.2328], ["Si", 0.0, 0.0, 0.2328], ["Si", 0.1667, 0.3333, 0.2328], ["Si", 0.3333, 0.6667, 0.2328], ["Si", 0.3333, 0.1667, 0.2328], ["Si", 0.5, 0.5, 0.2328], ["Si", 0.6667, 0.8333, 0.2328], ["Si", 0.5, 1.0, 0.2328], ["Si", 0.6667, 0.3333, 0.2328], ["Si", 0.8333, 0.6667, 0.2328], ["Si", 0.8333, 0.1667, 0.2328], ["C", 0.1667, 0.6667, 0.2474], ["C", 0.3333, 0.0, 0.2474], ["C", 0.1667, 0.1667, 0.2474], ["C", 0.3333, 0.5, 0.2474], ["C", 0.5, 0.8333, 0.2474], ["C", 0.5, 0.3333, 0.2474], ["C", 0.6667, 0.6667, 0.2474], ["C", 0.8333, 0.0, 0.2474], ["C", 0.6667, 0.1667, 0.2474], ["C", 0.8333, 0.5, 0.2474], ["C", 0.0, 0.8333, 0.2474], ["C", 0.0, 0.3333, 0.2474], ["H", 0.1667, 0.6667, 0.2722], ["H", 0.3333, 0.0, 0.2722], ["H", 0.1667, 0.1667, 0.2722], ["H", 0.3333, 0.5, 0.2722], ["H", 0.5, 0.8333, 0.2722], ["H", 0.5, 0.3333, 0.2722], ["H", 0.6667, 0.6667, 0.2722], ["H", 0.8333, 0.0, 0.2722], ["H", 0.6667, 0.1667, 0.2722], ["H", 0.8333, 0.5, 0.2722], ["H", 0.0, 0.8333, 0.2722], ["H", 0.0, 0.3333, 0.2722], ["O", 0.632, 0.6061, 0.9104], ["O", 0.0302, 0.23, 0.8419], ["O", 0.831, 0.1859, 0.6711], ["Sc", 0.8589, 0.5597, 0.8157], ["O", 0.1778, 0.2714, 0.7882], ["O", 0.6474, 0.1181, 0.849], ["O", 0.6564, 0.3482, 0.9602], ["Sc", 0.0443, 0.3483, 0.8027], ["O", 0.1734, 0.0365, 0.7292], ["O", 0.9211, 0.4683, 0.8994], ["O", 0.9678, 0.4832, 0.7889], ["O", 0.1863, 0.8047, 0.7777], ["Sc", 0.2204, 0.3695, 0.8723], ["O", 0.1786, 0.5049, 0.8395], ["O", 0.1591, 0.821, 0.9619], ["O", 0.6443, 0.4355, 0.7861], ["O", 0.999, 0.9914, 0.6692], ["O", 0.3364, 0.8386, 0.7187], ["O", 0.5133, 0.5022, 0.6724], ["Sc", 0.3484, 0.9615, 0.8018], ["O", 0.9938, 0.9932, 0.9601], ["Sc", 0.6444, 0.7165, 0.872], ["Sc", 0.3233, 0.9396, 0.9317], ["O", 0.6443, 0.8305, 0.6715], ["O", 0.6649, 0.5221, 0.723], ["Sc", 0.5411, 0.453, 0.8266], ["Ga", 0.481, 0.3539, 0.7015], ["O", 0.3291, 0.0093, 0.8495], ["O", 0.2289, 0.0393, 0.9043], ["Ga", 0.36, 0.1701, 0.8757], ["Ga", 0.3347, 0.529, 0.7416], ["O", 0.8501, 0.1568, 0.7893], ["Sc", 0.8524, 0.8576, 0.8142], ["O", 0.4827, 0.4934, 0.9634], ["Ga", 0.0089, 0.0225, 0.7089], ["O", 0.1669, 0.5221, 0.7229], ["Sc", 0.0079, 0.3272, 0.7016], ["O", 0.0261, 0.6861, 0.8454], ["Ga", 0.4723, 0.9611, 0.8623], ["O", 0.537, 0.2591, 0.8949], ["O", 0.0251, 0.6638, 0.7277], ["Sc", 0.7258, 0.3007, 0.8773], ["Sc", 0.8382, 0.5105, 0.7039], ["O", 0.3355, 0.6688, 0.9621], ["Sc", 0.3728, 0.6296, 0.8182], ["O", 0.055, 0.9905, 0.7903], ["Sc", 0.3289, 0.512, 0.9375], ["O", 0.8646, 0.7051, 0.783], ["O", 0.0087, 0.5161, 0.6725], ["Sc", 0.1672, 0.1547, 0.9344], ["O", 0.7341, 0.9261, 0.8403], ["O", 0.3403, 0.345, 0.9099], ["O", 0.3487, 0.3607, 0.7323], ["Ga", 0.4996, 0.8345, 0.7025], ["O", 0.5128, 0.681, 0.7264], ["O", 0.1775, 0.8393, 0.6717], ["O", 0.8569, 0.853, 0.7269], ["Sc", 0.6641, 0.0064, 0.932], ["Sc", 0.085, 0.8611, 0.8742], ["Ga", 0.6727, 0.1733, 0.6972], ["O", 0.4993, 0.9987, 0.9614], ["O", 0.9827, 0.1595, 0.728], ["Sc", 0.5461, 0.4006, 0.9299], ["O", 0.339, 0.69, 0.672], ["O", 0.8428, 0.6649, 0.9626], ["O", 0.8322, 0.1685, 0.9609], ["O", 0.8182, 0.327, 0.7217], ["Sc", 0.5831, 0.2435, 0.7665], ["O", 0.4804, 0.9375, 0.9032], ["Sc", 0.8832, 0.0737, 0.8743], ["O", 0.3731, 0.1506, 0.7803], ["Sc", 0.3297, 0.0125, 0.7014], ["O", 0.3321, 0.1556, 0.9607], ["O", 0.4498, 0.5616, 0.855], ["O", 0.8299, 0.6604, 0.6713], ["Sc", 0.1042, 0.5875, 0.8737], ["Ga", 0.1784, 0.6809, 0.6966], ["Sc", 0.9959, 0.6548, 0.9332], ["O", 0.7974, 0.1786, 0.9019], ["O", 0.1755, 0.7596, 0.9021], ["Ga", 0.6883, 0.041, 0.814], ["O", 0.7446, 0.9013, 0.902], ["Ga", 0.1278, 0.1359, 0.8223], ["O", 0.3121, 0.2602, 0.8447], ["Sc", 0.6898, 0.6978, 0.6972], ["O", 0.5583, 0.059, 0.7869], ["O", 0.0534, 0.1996, 0.903], ["Sc", 0.7924, 0.0173, 0.752], ["Sc", 0.6565, 0.6286, 0.7661], ["O", 0.3494, 0.1851, 0.6724], ["O", 0.1486, 0.3291, 0.6715], ["O", 0.9976, 0.4928, 0.961], ["Sc", 0.7944, 0.7897, 0.9344], ["O", 0.4838, 0.5525, 0.793], ["O", 0.162, 0.3337, 0.9608], ["Sc", 0.9726, 0.3273, 0.9282], ["O", 0.6741, 0.3393, 0.6718], ["O", 0.7056, 0.4063, 0.8423], ["Ga", 0.1145, 0.6132, 0.7623], ["O", 0.7292, 0.6614, 0.8363], ["O", 0.422, 0.8344, 0.8288], ["Ga", 0.2494, 0.1974, 0.7592], ["O", 0.2524, 0.5634, 0.7773], ["O", 0.5083, 0.2016, 0.7208], ["O", 0.0109, 0.9782, 0.8506], ["O", 0.6695, 0.848, 0.9618], ["O", 0.647, 0.0088, 0.721], ["O", 0.9351, 0.7756, 0.9061], ["Sc", 0.0335, 0.8415, 0.7579], ["O", 0.1848, 0.4892, 0.904], ["O", 0.506, 0.0193, 0.6717], ["O", 0.7133, 0.8474, 0.7803]]}, "structure_after_r2scan": {"lattice_angstrom": [[9.228, 5.328, 0.0], [-9.228, 5.328, 0.0], [0.0, 0.0, 43.254]], "sites_fractional": [["Si", 0.002, 0.5025, 0.6335], ["Si", 0.1673, 0.835, 0.6337], ["Si", 0.0013, 0.001, 0.6329], ["Si", 0.1648, 0.3332, 0.6346], ["Si", 0.3352, 0.6702, 0.634], ["Si", 0.3354, 0.1717, 0.6342], ["Si", 0.5014, 0.5005, 0.6343], ["Si", 0.664, 0.836, 0.6335], ["Si", 0.5011, 0.0043, 0.6332], ["Si", 0.6678, 0.3355, 0.6336], ["Si", 0.835, 0.6677, 0.6335], ["Si", 0.8336, 0.1702, 0.6334], ["C", 0.1679, 0.6684, 0.6194], ["C", 0.3335, 0.003, 0.6197], ["C", 0.1682, 0.1689, 0.6194], ["C", 0.3344, 0.5017, 0.6205], ["C", 0.4996, 0.8367, 0.619], ["C", 0.5017, 0.3357, 0.6192], ["C", 0.6674, 0.6692, 0.6198], ["C", 0.833, 0.0019, 0.6197], ["C", 0.6669, 0.1691, 0.6189], ["C", 0.8347, 0.5012, 0.6193], ["C", 0.0009, 0.8335, 0.619], ["C", 0.0004, 0.3357, 0.6191], ["Si", 0.1667, 0.6667, 0.5755], ["Si", 0.3331, 0.0006, 0.5756], ["Si", 0.1672, 0.1672, 0.5757], ["Si", 0.3334, 0.5001, 0.5761], ["Si", 0.4998, 0.8339, 0.5753], ["Si", 0.5001, 0.3336, 0.5755], ["Si", 0.6667, 0.667, 0.5757], ["Si", 0.8331, 0.0003, 0.5756], ["Si", 0.6666, 0.1671, 0.5753], ["Si", 0.8336, 0.4999, 0.5755], ["Si", 0.0002, 0.833, 0.5754], ["Si", 0.0001, 0.3338, 0.5755], ["C", 0.1667, 0.5, 0.5609], ["C", 0.3333, 0.8333, 0.5609], ["C", 0.1667, 1.0, 0.5609], ["C", 0.3333, 0.3333, 0.5609], ["C", 0.5, 0.6667, 0.5609], ["C", 0.5, 0.1667, 0.5609], ["C", 0.6667, 0.5, 0.5609], ["C", 0.8333, 0.8333, 0.5609], ["C", 0.6667, 1.0, 0.5609], ["C", 0.8333, 0.3333, 0.5609], ["C", 0.0, 0.6667, 0.5609], ["C", 0.0, 0.1667, 0.5609], ["Si", 0.1667, 0.5, 0.5171], ["Si", 0.3333, 0.8333, 0.5171], ["Si", 0.1667, 1.0, 0.5171], ["Si", 0.3333, 0.3333, 0.5171], ["Si", 0.5, 0.6667, 0.5171], ["Si", 0.5, 0.1667, 0.5171], ["Si", 0.6667, 0.5, 0.5171], ["Si", 0.8333, 0.8333, 0.5171], ["Si", 0.6667, 1.0, 0.5171], ["Si", 0.8333, 0.3333, 0.5171], ["Si", 0.0, 0.6667, 0.5171], ["Si", 0.0, 0.1667, 0.5171], ["C", 0.1667, 0.6667, 0.5026], ["C", 0.3333, 0.0, 0.5026], ["C", 0.1667, 0.1667, 0.5026], ["C", 0.3333, 0.5, 0.5026], ["C", 0.5, 0.8333, 0.5026], ["C", 0.5, 0.3333, 0.5026], ["C", 0.6667, 0.6667, 0.5026], ["C", 0.8333, 0.0, 0.5026], ["C", 0.6667, 0.1667, 0.5026], ["C", 0.8333, 0.5, 0.5026], ["C", 0.0, 0.8333, 0.5026], ["C", 0.0, 0.3333, 0.5026], ["Si", 0.1667, 0.6667, 0.4589], ["Si", 0.3333, 0.0, 0.4589], ["Si", 0.1667, 0.1667, 0.4589], ["Si", 0.3333, 0.5, 0.4589], ["Si", 0.5, 0.8333, 0.4589], ["Si", 0.5, 0.3333, 0.4589], ["Si", 0.6667, 0.6667, 0.4589], ["Si", 0.8333, 0.0, 0.4589], ["Si", 0.6667, 0.1667, 0.4589], ["Si", 0.8333, 0.5, 0.4589], ["Si", 0.0, 0.8333, 0.4589], ["Si", 0.0, 0.3333, 0.4589], ["C", 1.0, 0.5, 0.4445], ["C", 0.1667, 0.8333, 0.4445], ["C", 0.0, 0.0, 0.4445], ["C", 0.1667, 0.3333, 0.4445], ["C", 0.3333, 0.6667, 0.4445], ["C", 0.3333, 0.1667, 0.4445], ["C", 0.5, 0.5, 0.4445], ["C", 0.6667, 0.8333, 0.4445], ["C", 0.5, 1.0, 0.4445], ["C", 0.6667, 0.3333, 0.4445], ["C", 0.8333, 0.6667, 0.4445], ["C", 0.8333, 0.1667, 0.4445], ["Si", 1.0, 0.5, 0.4007], ["Si", 0.1667, 0.8333, 0.4007], ["Si", 0.0, 0.0, 0.4007], ["Si", 0.1667, 0.3333, 0.4007], ["Si", 0.3333, 0.6667, 0.4007], ["Si", 0.3333, 0.1667, 0.4007], ["Si", 0.5, 0.5, 0.4007], ["Si", 0.6667, 0.8333, 0.4007], ["Si", 0.5, 1.0, 0.4007], ["Si", 0.6667, 0.3333, 0.4007], ["Si", 0.8333, 0.6667, 0.4007], ["Si", 0.8333, 0.1667, 0.4007], ["C", 0.1667, 0.6667, 0.3861], ["C", 0.3333, 0.0, 0.3861], ["C", 0.1667, 0.1667, 0.3861], ["C", 0.3333, 0.5, 0.3861], ["C", 0.5, 0.8333, 0.3861], ["C", 0.5, 0.3333, 0.3861], ["C", 0.6667, 0.6667, 0.3861], ["C", 0.8333, 0.0, 0.3861], ["C", 0.6667, 0.1667, 0.3861], ["C", 0.8333, 0.5, 0.3861], ["C", 0.0, 0.8333, 0.3861], ["C", 0.0, 0.3333, 0.3861], ["H", 0.1667, 0.6667, 0.3614], ["H", 0.3333, 0.0, 0.3614], ["H", 0.1667, 0.1667, 0.3614], ["H", 0.3333, 0.5, 0.3614], ["H", 0.5, 0.8333, 0.3614], ["H", 0.5, 0.3333, 0.3614], ["H", 0.6667, 0.6667, 0.3614], ["H", 0.8333, 0.0, 0.3614], ["H", 0.6667, 0.1667, 0.3614], ["H", 0.8333, 0.5, 0.3614], ["H", 0.0, 0.8333, 0.3614], ["H", 0.0, 0.3333, 0.3614], ["Si", 0.9988, 0.4947, 0.9997], ["Si", 0.1637, 0.8284, 0.0], ["Si", 0.9976, 0.9954, 0.9988], ["Si", 0.1641, 0.3297, 0.0001], ["Si", 0.3327, 0.6663, 0.9996], ["Si", 0.3354, 0.166, 0.9992], ["Si", 0.4971, 0.4968, 0.0013], ["Si", 0.6658, 0.8327, 0.0002], ["Si", 0.4997, 0.9981, 0.9994], ["Si", 0.6652, 0.3333, 0.9983], ["Si", 0.8344, 0.6617, 0.0011], ["Si", 0.8318, 0.1638, 0.9995], ["C", 0.1649, 0.6633, 0.0143], ["C", 0.3321, 0.9972, 0.0135], ["C", 0.1659, 0.1636, 0.0134], ["C", 0.3304, 0.4979, 0.0145], ["C", 0.4994, 0.832, 0.0144], ["C", 0.4994, 0.3315, 0.0147], ["C", 0.6666, 0.6649, 0.014], ["C", 0.8332, 0.9984, 0.0143], ["C", 0.6656, 0.1658, 0.0134], ["C", 0.8332, 0.4957, 0.0145], ["C", 0.9993, 0.8313, 0.0145], ["C", 0.9985, 0.3295, 0.0143], ["Si", 0.1662, 0.6659, 0.058], ["Si", 0.3332, 0.9995, 0.0577], ["Si", 0.1664, 0.166, 0.0577], ["Si", 0.3323, 0.4995, 0.0582], ["Si", 0.4998, 0.8332, 0.058], ["Si", 0.4999, 0.3327, 0.0581], ["Si", 0.6667, 0.6665, 0.0581], ["Si", 0.8335, 0.9999, 0.0579], ["Si", 0.6664, 0.1666, 0.0575], ["Si", 0.8332, 0.4988, 0.058], ["Si", 0.0001, 0.8333, 0.0581], ["Si", 0.9996, 0.3326, 0.0581], ["C", 0.1667, 0.5, 0.0726], ["C", 0.3333, 0.8333, 0.0726], ["C", 0.1667, 1.0, 0.0726], ["C", 0.3333, 0.3333, 0.0726], ["C", 0.5, 0.6667, 0.0726], ["C", 0.5, 0.1667, 0.0726], ["C", 0.6667, 0.5, 0.0726], ["C", 0.8333, 0.8333, 0.0726], ["C", 0.6667, 1.0, 0.0726], ["C", 0.8333, 0.3333, 0.0726], ["C", 0.0, 0.6667, 0.0726], ["C", 0.0, 0.1667, 0.0726], ["Si", 0.1667, 0.5, 0.1164], ["Si", 0.3333, 0.8333, 0.1164], ["Si", 0.1667, 1.0, 0.1164], ["Si", 0.3333, 0.3333, 0.1164], ["Si", 0.5, 0.6667, 0.1164], ["Si", 0.5, 0.1667, 0.1164], ["Si", 0.6667, 0.5, 0.1164], ["Si", 0.8333, 0.8333, 0.1164], ["Si", 0.6667, 1.0, 0.1164], ["Si", 0.8333, 0.3333, 0.1164], ["Si", 0.0, 0.6667, 0.1164], ["Si", 0.0, 0.1667, 0.1164], ["C", 0.1667, 0.6667, 0.131], ["C", 0.3333, 0.0, 0.131], ["C", 0.1667, 0.1667, 0.131], ["C", 0.3333, 0.5, 0.131], ["C", 0.5, 0.8333, 0.131], ["C", 0.5, 0.3333, 0.131], ["C", 0.6667, 0.6667, 0.131], ["C", 0.8333, 0.0, 0.131], ["C", 0.6667, 0.1667, 0.131], ["C", 0.8333, 0.5, 0.131], ["C", 0.0, 0.8333, 0.131], ["C", 0.0, 0.3333, 0.131], ["Si", 0.1667, 0.6667, 0.1746], ["Si", 0.3333, 0.0, 0.1746], ["Si", 0.1667, 0.1667, 0.1746], ["Si", 0.3333, 0.5, 0.1746], ["Si", 0.5, 0.8333, 0.1746], ["Si", 0.5, 0.3333, 0.1746], ["Si", 0.6667, 0.6667, 0.1746], ["Si", 0.8333, 0.0, 0.1746], ["Si", 0.6667, 0.1667, 0.1746], ["Si", 0.8333, 0.5, 0.1746], ["Si", 0.0, 0.8333, 0.1746], ["Si", 0.0, 0.3333, 0.1746], ["C", 1.0, 0.5, 0.1891], ["C", 0.1667, 0.8333, 0.1891], ["C", 0.0, 0.0, 0.1891], ["C", 0.1667, 0.3333, 0.1891], ["C", 0.3333, 0.6667, 0.1891], ["C", 0.3333, 0.1667, 0.1891], ["C", 0.5, 0.5, 0.1891], ["C", 0.6667, 0.8333, 0.1891], ["C", 0.5, 1.0, 0.1891], ["C", 0.6667, 0.3333, 0.1891], ["C", 0.8333, 0.6667, 0.1891], ["C", 0.8333, 0.1667, 0.1891], ["Si", 1.0, 0.5, 0.2328], ["Si", 0.1667, 0.8333, 0.2328], ["Si", 0.0, 0.0, 0.2328], ["Si", 0.1667, 0.3333, 0.2328], ["Si", 0.3333, 0.6667, 0.2328], ["Si", 0.3333, 0.1667, 0.2328], ["Si", 0.5, 0.5, 0.2328], ["Si", 0.6667, 0.8333, 0.2328], ["Si", 0.5, 1.0, 0.2328], ["Si", 0.6667, 0.3333, 0.2328], ["Si", 0.8333, 0.6667, 0.2328], ["Si", 0.8333, 0.1667, 0.2328], ["C", 0.1667, 0.6667, 0.2474], ["C", 0.3333, 0.0, 0.2474], ["C", 0.1667, 0.1667, 0.2474], ["C", 0.3333, 0.5, 0.2474], ["C", 0.5, 0.8333, 0.2474], ["C", 0.5, 0.3333, 0.2474], ["C", 0.6667, 0.6667, 0.2474], ["C", 0.8333, 0.0, 0.2474], ["C", 0.6667, 0.1667, 0.2474], ["C", 0.8333, 0.5, 0.2474], ["C", 0.0, 0.8333, 0.2474], ["C", 0.0, 0.3333, 0.2474], ["H", 0.1667, 0.6667, 0.2722], ["H", 0.3333, 0.0, 0.2722], ["H", 0.1667, 0.1667, 0.2722], ["H", 0.3333, 0.5, 0.2722], ["H", 0.5, 0.8333, 0.2722], ["H", 0.5, 0.3333, 0.2722], ["H", 0.6667, 0.6667, 0.2722], ["H", 0.8333, 0.0, 0.2722], ["H", 0.6667, 0.1667, 0.2722], ["H", 0.8333, 0.5, 0.2722], ["H", 0.0, 0.8333, 0.2722], ["H", 0.0, 0.3333, 0.2722], ["O", 0.6348, 0.5929, 0.9108], ["O", 0.0331, 0.2155, 0.842], ["O", 0.8301, 0.1826, 0.6713], ["Sc", 0.8619, 0.5444, 0.8152], ["O", 0.1851, 0.257, 0.7889], ["O", 0.6557, 0.104, 0.8496], ["O", 0.6591, 0.3441, 0.9609], ["Sc", 0.0505, 0.3329, 0.8023], ["O", 0.1763, 0.0294, 0.7299], ["O", 0.9211, 0.4547, 0.8997], ["O", 0.9743, 0.4694, 0.7888], ["O", 0.1887, 0.79, 0.7783], ["Sc", 0.2225, 0.3552, 0.8728], ["O", 0.1818, 0.4889, 0.8394], ["O", 0.158, 0.8156, 0.9617], ["O", 0.6508, 0.4216, 0.7861], ["O", 0.0001, 0.9892, 0.6697], ["O", 0.3365, 0.8334, 0.7189], ["O", 0.5146, 0.4991, 0.6726], ["Sc", 0.3546, 0.9477, 0.8014], ["O", 0.9967, 0.9897, 0.9606], ["Sc", 0.6478, 0.7013, 0.8724], ["Sc", 0.3228, 0.9133, 0.9308], ["O", 0.6447, 0.8263, 0.6717], ["O", 0.6668, 0.5168, 0.7229], ["Sc", 0.5455, 0.4381, 0.8274], ["Ga", 0.4871, 0.3472, 0.7002], ["O", 0.3367, 0.9931, 0.8494], ["O", 0.234, 0.0245, 0.905], ["Ga", 0.363, 0.1494, 0.8755], ["Ga", 0.3359, 0.5197, 0.7398], ["O", 0.8566, 0.1398, 0.7897], ["Sc", 0.8543, 0.8426, 0.8143], ["O", 0.4846, 0.4922, 0.9635], ["Ga", 0.013, 0.0176, 0.7094], ["O", 0.1667, 0.5144, 0.7228], ["Sc", 0.006, 0.3189, 0.7013], ["O", 0.0259, 0.6708, 0.8458], ["Ga", 0.4801, 0.9448, 0.8618], ["O", 0.5374, 0.2462, 0.8954], ["O", 0.0266, 0.6553, 0.728], ["Sc", 0.7268, 0.2877, 0.878], ["Sc", 0.8396, 0.5053, 0.7034], ["O", 0.3336, 0.6646, 0.9618], ["Sc", 0.3766, 0.6132, 0.818], ["O", 0.057, 0.9732, 0.7916], ["Sc", 0.3277, 0.5046, 0.9379], ["O", 0.8673, 0.6923, 0.7829], ["O", 0.0082, 0.5112, 0.6726], ["Sc", 0.1692, 0.1444, 0.9346], ["O", 0.7364, 0.9101, 0.8404], ["O", 0.339, 0.3372, 0.9108], ["O", 0.3563, 0.3542, 0.7322], ["Ga", 0.4991, 0.8291, 0.7021], ["O", 0.5127, 0.6755, 0.726], ["O", 0.1766, 0.8351, 0.672], ["O", 0.86, 0.8484, 0.7274], ["Sc", 0.6665, 0.9968, 0.9326], ["Sc", 0.0845, 0.8455, 0.8744], ["Ga", 0.6719, 0.1663, 0.6971], ["O", 0.4994, 0.992, 0.9611], ["O", 0.9825, 0.1527, 0.7283], ["Sc", 0.5385, 0.3834, 0.9315], ["O", 0.338, 0.6857, 0.6721], ["O", 0.845, 0.6594, 0.9632], ["O", 0.8315, 0.1618, 0.9613], ["O", 0.8154, 0.3202, 0.7221], ["Sc", 0.591, 0.2313, 0.7659], ["O", 0.4832, 0.9185, 0.9028], ["Sc", 0.8831, 0.0617, 0.8745], ["O", 0.3805, 0.1381, 0.7801], ["Sc", 0.3297, 0.0061, 0.7007], ["O", 0.3402, 0.1693, 0.9612], ["O", 0.4531, 0.5459, 0.8555], ["O", 0.8303, 0.6572, 0.6716], ["Sc", 0.1039, 0.5716, 0.8735], ["Ga", 0.178, 0.6757, 0.6965], ["Sc", 0.9938, 0.6427, 0.9338], ["O", 0.7992, 0.1667, 0.9024], ["O", 0.1743, 0.742, 0.9025], ["Ga", 0.6932, 0.0263, 0.814], ["O", 0.7462, 0.8895, 0.9022], ["Ga", 0.1301, 0.1205, 0.8229], ["O", 0.313, 0.242, 0.8457], ["Sc", 0.6901, 0.6933, 0.6972], ["O", 0.5658, 0.0478, 0.7869], ["O", 0.0539, 0.1872, 0.9031], ["Sc", 0.7919, 0.0021, 0.7517], ["Sc", 0.6586, 0.6125, 0.7664], ["O", 0.3497, 0.1799, 0.6726], ["O", 0.1493, 0.3259, 0.6718], ["O", 0.9979, 0.4856, 0.9615], ["Sc", 0.793, 0.7778, 0.9347], ["O", 0.4889, 0.5355, 0.7941], ["O", 0.1605, 0.3276, 0.9609], ["Sc", 0.9737, 0.317, 0.9289], ["O", 0.6706, 0.3355, 0.6722], ["O", 0.7097, 0.3909, 0.8422], ["Ga", 0.1189, 0.6004, 0.762], ["O", 0.7329, 0.6457, 0.8366], ["O", 0.4279, 0.819, 0.8283], ["Ga", 0.2619, 0.192, 0.7593], ["O", 0.2583, 0.5495, 0.7767], ["O", 0.5099, 0.1932, 0.7207], ["O", 0.0115, 0.9637, 0.8514], ["O", 0.6717, 0.8414, 0.9621], ["O", 0.6475, 0.0018, 0.7212], ["O", 0.9365, 0.7652, 0.9065], ["Sc", 0.0382, 0.831, 0.7583], ["O", 0.1841, 0.4763, 0.9039], ["O", 0.5064, 0.0143, 0.6719], ["O", 0.7138, 0.8325, 0.7805]]}, "definitions": "The barrier for holes is the channel's valence edge less the insulator's, and that for electrons is the insulator's conduction edge less the channel's. By our own rule, the glass's valence edge passes over one filled level for every 20 anions, which in oxides usually puts it 0.2 to 0.7 eV under the highest, and with nitrogen can put it further. Its conduction edge passes over up to as many empty levels that are spread over fewer than ten atoms.", "run_times": ["r²SCAN and HSE06 on the channel's crystal (8 atoms): 8 s on 16 vCPUs (Intel Xeon).", "melt, quench and vibrations of the glass with PET-MAD, 6 runs (110 atoms): 2,546 to 2,725 s each on 4 vCPUs (Intel Xeon).", "r²SCAN relaxation of the glass in the DFT code, 6 runs (110 atoms): 106 to 721 s each on 16 vCPUs (AMD EPYC, Intel Xeon).", "levels of the glass in the DFT code, once with HSE06 and twice with dielectric-dependent PBE0, 6 runs (110 atoms): 258 to 551 s each on 16 vCPUs (AMD EPYC, Intel Xeon).", "melt and quench of the insulator on the channel with PET-MAD, 10 runs (280 atoms): 1,276 to 1,896 s each on 16 vCPUs (AMD EPYC).", "r²SCAN relaxation of the stack in the DFT code, 10 runs (376 atoms): 144 to 460 s each on 16 vCPUs (Intel Xeon)."]}